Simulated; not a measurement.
{"formula": "Sc4Ni2IrCu", "space_group": "R-3m", "property": "orbital make-up of the electronic states", "method": {"name": "r²SCAN, with Löwdin's projections of the states", "program": "our DFT code", "known_error": "In our tests on 61 crystals, our DFT code and VASP agreed within 0.05 eV on a centre and 1 point on a share nine times in ten, but another choice of orbitals often changes a share by 10 to 60% of itself, and typically moves a centre by 0.1 eV, or by 0.3 for an early metal's d and 0.7 for a metal's p."}, "notes": ["Our DFT code projects the states on free atoms' orbitals, made orthogonal by Löwdin's method, and our own script averages over energy, so counts and shares are approximate.", "A shell's centre is the mean energy of the middle 80% of its filled states, over all its element's atoms, and its marks are the means around their 10% and 90% points. Its count includes its share of the bonds, so a formally empty shell has one too.", "Energies are from the Fermi level, and states are counted down to −12 eV, or −17 for Sc 3d. A shell may have gaps between its marks, so its centre is a mean and needn't be a level. Weight in a distant band can pull a mark far out, and the centre too.", "Densities of states are of both spins, and are converged to about 5%, except beside narrow peaks and in dips. Those at the Fermi level are averaged over about 0.1 eV, so beside a steep edge they take in its tail.", "The rest of the states lies in shells that aren't named, such as most elements' outer s, or in no orbital, as between the atoms. Most metals' empty p shells aren't projected on, so their neighbours' counts and shares take in part of that weight.", "The d shell of Sc is wide enough to take in part of the neighbours' states, so its weight in the filled states and at the Fermi level can be too high.", "These states are calculated without spin–orbit coupling, which would split Ir 5d."], "values": {"filled_shells": {"Sc 3d": {"electrons_per_atom": 1.9, "centre_eV": -2.31, "lower_mark_eV": -4.2, "upper_mark_eV": -0.4}, "Ni 3d": {"electrons_per_atom": 8.9, "centre_eV": -1.96, "lower_mark_eV": -2.9, "upper_mark_eV": -1.3}, "Ir 5d": {"electrons_per_atom": 8.1, "centre_eV": -3.11, "lower_mark_eV": -4.0, "upper_mark_eV": -1.7}, "Cu 3d": {"electrons_per_atom": 9.7, "centre_eV": -3.43, "lower_mark_eV": -3.8, "upper_mark_eV": -2.7}}, "states_at_the_fermi_level_per_eV_per_atom": 0.56, "mean_states_per_eV_per_atom_in_ranges_from_the_fermi_level": {"−1.5 to 0 eV": 0.57, "−0.3 to 0 eV": 0.52, "0 to 0.3 eV": 0.58, "0 to 1.5 eV": 0.73}, "shares_at_the_fermi_level_percent": {"Sc 3d": 43, "Ni 3d": 22, "Ir 5d": 5, "Cu 3d": 2, "the rest": 29}, "states_at_the_fermi_level_per_eV_per_atom_of_its_element": {"Sc 3d": 0.48, "Ni 3d": 0.48, "Ir 5d": 0.22, "Cu 3d": 0.086}}, "structure": {"cell": {"a": 4.504, "c": 22.176}, "sites": [["Sc", "6c", 0, 0, 0.1241], ["Sc", "6c", 0, 0, 0.3747], ["Ni", "6c", 0, 0, 0.2516], ["Ir", "3a", 0, 0, 0], ["Cu", "3b", 0, 0, 0.5]], "relaxed_in": "r²SCAN", "starting_structure": "a calculated one from the Alexandria database"}, "ground_state": {"method": "r²SCAN", "program": "our DFT code", "energy_above_hull_meV_per_atom": 2, "magnetic_order": "none"}, "notes_on_the_results": {"notes": ["Within 1.5 eV of the Fermi level the density of states, per eV and atom and averaged over about 0.1 eV, is highest (1.10) at +1.05 eV. It stays above half of that from +0.38 to +1.28 eV. Within 1.5 eV of the Fermi level it is lowest (0.44) at −1.15 eV."]}, "run_times": {"this_property": ["Our DFT code, r²SCAN single point with density of states (8 atoms, 9×9×9 k-mesh, 17×17×17 k-mesh for the density of states): 25 s on 16 vCPUs (AMD EPYC)."]}}